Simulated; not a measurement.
{"formula": "C15H14InNOS", "space_group": "P-1", "property": "electric field gradients and quadrupole couplings", "method": {"name": "r²SCAN+rVV10", "program": "dft", "known_error": "In our tests on 74 crystals, 83 quadrupole couplings of various elements lay typically 10% from the measured ones, and within 25% four times in five, though small ones can be far off."}, "notes": ["The gradients are for atoms at rest. Vzz is the tensor's principal value of largest size. A coupling is the size of eQVzz/h, for the isotope's tabulated quadrupole moment Q (Stone, IAEA, INDC(NDS)-0833, 2021). A site's number counts its element's sites in the structure's order.", "Spin–orbit coupling is left out, which can move the gradients at and beside In. In our tests it moved some heavy elements' by next to nothing, and Bi's in Bi₂Se₃ by over half.", "Our tests had no ²H, and no ¹⁴N in a molecule. Where water or a CH₃, NH₃ or NH₄ group turns, a measured coupling is an average, and can be far smaller.", "The remaining notes are on the crystal's structure and ground state.", "In a crystal of molecules, the gap in r²SCAN+rVV10 was typically 35 to 45% narrower than by G₀W₀ in our tests."], "structure": {"cell": {"a": 7.558, "b": 9.391, "c": 10.275, "alpha": 70.82, "beta": 88.87, "gamma": 75.09}, "sites": [["N", "2i", 0.2213, 0.0835, 0.1235], ["H", "2i", 0.0932, 0.6143, 0.4938], ["H", "2i", 0.0666, 0.1015, 0.5652], ["H", "2i", 0.1039, 0.4872, 0.3212], ["H", "2i", 0.1029, 0.8233, 0.6636], ["H", "2i", 0.1779, 0.6195, 0.6933], ["H", "2i", 0.2091, 0.9543, 0.7982], ["H", "2i", 0.2353, 0.6951, 0.818], ["H", "2i", 0.2758, 0.0687, 0.3936], ["H", "2i", 0.3825, 0.4421, 0.2196], ["H", "2i", 0.4014, 0.432, 0.0506], ["H", "2i", 0.3947, 0.407, 0.4814], ["H", "2i", 0.4563, 0.8311, 0.5738], ["H", "2i", 0.4817, 0.26, 0.1948], ["H", "2i", 0.4291, 0.4136, 0.7186], ["In", "2i", 0.1091, 0.3303, 0.1475], ["C", "2i", 0.0274, 0.682, 0.3915], ["C", "2i", 0.0337, 0.6102, 0.2935], ["C", "2i", 0.0456, 0.3096, 0.8429], ["C", "2i", 0.0622, 0.1597, 0.6409], ["C", "2i", 0.1282, 0.7078, 0.7421], ["C", "2i", 0.1361, 0.1467, 0.876], ["C", "2i", 0.1418, 0.078, 0.7725], ["C", "2i", 0.2234, 0.047, 0.0105], ["C", "2i", 0.3194, 0.9618, 0.2346], ["C", "2i", 0.3398, 0.9644, 0.3685], ["C", "2i", 0.3755, 0.3701, 0.1564], ["C", "2i", 0.402, 0.8243, 0.2052], ["C", "2i", 0.4417, 0.831, 0.4692], ["C", "2i", 0.5064, 0.6909, 0.3058], ["C", "2i", 0.4748, 0.3042, 0.5618], ["O", "2i", 0.0325, 0.388, 0.9295], ["S", "2i", 0.3505, 0.8537, 0.034]], "relaxed_in": "r²SCAN+rVV10", "starting_structure": "a measured one from the Crystallography Open Database"}, "values": {"sites": {"N": {"Vzz_1e21_V_per_m2": -5.35, "asymmetry": 0.59, "isotope": "14N", "quadrupole_coupling_size_MHz": 2.64, "highest_NQR_line_MHz": 2.37}, "H1": {"Vzz_1e21_V_per_m2": 2.89, "asymmetry": 0.05, "isotope": "2H", "quadrupole_coupling_size_MHz": 0.2, "highest_NQR_line_MHz": 0.153}, "H2": {"Vzz_1e21_V_per_m2": 2.95, "asymmetry": 0.07, "isotope": "2H", "quadrupole_coupling_size_MHz": 0.204, "highest_NQR_line_MHz": 0.157}, "H3": {"Vzz_1e21_V_per_m2": 2.94, "asymmetry": 0.1, "isotope": "2H", "quadrupole_coupling_size_MHz": 0.203, "highest_NQR_line_MHz": 0.157}, "H4": {"Vzz_1e21_V_per_m2": 2.95, "asymmetry": 0.05, "isotope": "2H", "quadrupole_coupling_size_MHz": 0.204, "highest_NQR_line_MHz": 0.156}, "H5": {"Vzz_1e21_V_per_m2": 2.96, "asymmetry": 0.05, "isotope": "2H", "quadrupole_coupling_size_MHz": 0.205, "highest_NQR_line_MHz": 0.156}, "H6": {"Vzz_1e21_V_per_m2": 2.85, "asymmetry": 0.1, "isotope": "2H", "quadrupole_coupling_size_MHz": 0.197, "highest_NQR_line_MHz": 0.153}, "H7": {"Vzz_1e21_V_per_m2": 2.89, "asymmetry": 0.05, "isotope": "2H", "quadrupole_coupling_size_MHz": 0.2, "highest_NQR_line_MHz": 0.152}, "H8": {"Vzz_1e21_V_per_m2": 2.89, "asymmetry": 0.08, "isotope": "2H", "quadrupole_coupling_size_MHz": 0.2, "highest_NQR_line_MHz": 0.154}, "H9": {"Vzz_1e21_V_per_m2": 2.94, "asymmetry": 0.04, "isotope": "2H", "quadrupole_coupling_size_MHz": 0.203, "highest_NQR_line_MHz": 0.154}, "H10": {"Vzz_1e21_V_per_m2": 2.89, "asymmetry": 0.04, "isotope": "2H", "quadrupole_coupling_size_MHz": 0.2, "highest_NQR_line_MHz": 0.152}, "H11": {"Vzz_1e21_V_per_m2": 2.89, "asymmetry": 0.07, "isotope": "2H", "quadrupole_coupling_size_MHz": 0.199, "highest_NQR_line_MHz": 0.153}, "H12": {"Vzz_1e21_V_per_m2": 2.9, "asymmetry": 0.06, "isotope": "2H", "quadrupole_coupling_size_MHz": 0.2, "highest_NQR_line_MHz": 0.153}, "H13": {"Vzz_1e21_V_per_m2": 2.95, "asymmetry": 0.05, "isotope": "2H", "quadrupole_coupling_size_MHz": 0.204, "highest_NQR_line_MHz": 0.155}, "H14": {"Vzz_1e21_V_per_m2": 2.88, "asymmetry": 0.07, "isotope": "2H", "quadrupole_coupling_size_MHz": 0.199, "highest_NQR_line_MHz": 0.153}, "In": {"Vzz_1e21_V_per_m2": -41.6, "asymmetry": 0.33, "Vzz_axis": "at 17° to its shortest bond (to C)", "isotope": "115In", "quadrupole_coupling_size_MHz": 776, "highest_NQR_line_MHz": 128}, "C1": {"Vzz_1e21_V_per_m2": 3.37, "asymmetry": 0.12}, "C2": {"Vzz_1e21_V_per_m2": 1.8, "asymmetry": 0.53}, "C3": {"Vzz_1e21_V_per_m2": -2.99, "asymmetry": 0.55}, "C4": {"Vzz_1e21_V_per_m2": 2.14, "asymmetry": 0.27}, "C5": {"Vzz_1e21_V_per_m2": -0.47, "asymmetry": 0.22}, "C6": {"Vzz_1e21_V_per_m2": -1.2, "asymmetry": 0.4}, "C7": {"Vzz_1e21_V_per_m2": 2.87, "asymmetry": 0.35}, "C8": {"Vzz_1e21_V_per_m2": -2.54, "asymmetry": 0.35}, "C9": {"Vzz_1e21_V_per_m2": -2.26, "asymmetry": 0.33}, "C10": {"Vzz_1e21_V_per_m2": 2.27, "asymmetry": 0.36}, "C11": {"Vzz_1e21_V_per_m2": -0.49, "asymmetry": 0.15}, "C12": {"Vzz_1e21_V_per_m2": -2.39, "asymmetry": 0.06}, "C13": {"Vzz_1e21_V_per_m2": 2.88, "asymmetry": 0.01}, "C14": {"Vzz_1e21_V_per_m2": 2.41, "asymmetry": 0.31}, "C15": {"Vzz_1e21_V_per_m2": 2.72, "asymmetry": 0.08}, "O": {"Vzz_1e21_V_per_m2": 14.0, "asymmetry": 0.25, "isotope": "17O", "quadrupole_coupling_size_MHz": 8.66, "highest_NQR_line_MHz": 2.57}, "S": {"Vzz_1e21_V_per_m2": 17.1, "asymmetry": 0.78, "isotope": "33S", "quadrupole_coupling_size_MHz": 28.7, "highest_NQR_line_MHz": 15.7}}}, "ground_state": {"method": "r²SCAN+rVV10", "program": "dft", "energy_above_hull_meV_per_atom": 206, "magnetic_order": "none"}, "notes_on_the_results": {"notes": ["By Löwdin's projections, In's p orbital along the axis of Vzz holds 0.53 electrons, and the two across it 0.33 each on average. These counts move charge from anions to cations, so they compare only between sites with like neighbours, and to about 0.03 electron. In our tests such counts followed large changes of a gradient, but not always those of about 10%.", "The remaining notes are on the crystal's structure and ground state.", "Its volume ends 10% smaller and its cell's b ends 6% shorter than in the measured structure from which it began. The calculation leaves out thermal and zero-point expansion."]}, "run_times": {"this_property": ["r²SCAN+rVV10 single point with electric field gradients (66 atoms, 60 k-points): 33 s on 16 vCPUs (Intel Xeon).", "r²SCAN+rVV10 single point (66 atoms, 60 k-points): 56 s on 16 vCPUs (Intel Xeon).", "Together these used 24 vCPU-minutes."]}}